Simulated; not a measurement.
{"material": "ZrSi₂ on BeTe(110)", "family": "semiconductors under one contact", "design": {"semiconductor": "BeTe", "face": "(110)", "contact": "ZrSi2"}, "name": "ZrSi₂ on BeTe(110)", "semiconductor": "BeTe", "semiconductor_face": "(110)", "contact": "ZrSi2", "contact_structure": "C49", "contact_space_group": "Cmcm", "spin": "none, so any magnetic order is left out", "terminating_element": null, "segregated_element": null, "method": "Periodic cells of alternating semiconductor and contact, each with two interfaces and its own orientation of the contact, which takes the strain. The learned potential PET-MAD chose each cell's endings and arrangement. Our DFT code then relaxed all but the semiconductor's middle in r²SCAN (PAW, 480 eV). A barrier joins r²SCAN's Fermi level to the bulk's HSE06 band edges through the electrostatic potential in that middle, with spin–orbit coupling in the valence edge. It and the interface energy are means of the cell's two interfaces. The interface energy is against the bulk semiconductor and the strained contact, whose strain energy is the learned potential's, at the chemical potentials given, which are in the middle of any range that is left free, and against the pure element for any added atoms. That with no reservoir has each cell at the potentials that favour it least, of those that the two crystals allow. A relaxation has settled once its forces are under 0.12 eV/Å and the next step promises under 0.03 eV, or once they are under 0.35 eV/Å and two steps have gained under 0.03 eV.", "check_against_measurements": {"summary": "The calculated electron barriers were compared with 84 published values, for cleanly laid metals and a few silicides on 16 semiconductors, and their difference between two semiconductors under one contact was 0.42 eV off (root mean square), or 0.38 eV without two partly finished cases. Diamond, SiC, GaN and ZnO were then set aside, as their barriers had been 0.6 to 1.2 eV off in separate checks of changing the contact, and on the other eleven it was 0.30 eV off, against 0.58 eV for predicting none, with barriers that were 0.16 eV too low on average, and nearly 0.4 eV on ZnS, ZnTe and CdTe. The difference between two contacts on one III–V crystal was worse than predicting none, and so was that between two nitrides or other such compounds on Si or Ge. On Ge, counting a later comparison, six of the seven contacts that were calculated under 0.35 eV measure 0.49 to 0.60. The ordered alloys, InAs, GaSb, AlSb, AlP, BP, BAs, BeTe, CdSe, the polar faces of CdS, compound contacts on any of these but Si and Ge, hole barriers, interface energies and the effect of changing the face are unchecked.", "properties": {"electron barrier": {"bar": "missed, with an error in a change of 0.42 eV, against a bar of 0.40 and 1.50 for predicting no change, once two partly finished cases are counted", "least_change_taken_as_resolved": "0.45 eV"}}, "failed": {"a barrier's change between two contacts on one III–V crystal": "an error in a change of 0.22 eV, against a bar of 0.40 and 0.17 for predicting no change", "a barrier's change between two nitrides or other such compounds on Si or Ge": "an error in a change of 0.36 eV, against a bar of 0.40 and 0.26 for predicting no change"}}, "notes": ["every interface is clean and at 0 K; the search lets the outer 3 to 4 Å of each crystal mix, which for a reactive metal can take up most or all of the contact, as that may be only 11 Å thick", "the search is short and can miss the lowest arrangement, and the barriers have no image lowering or band bending", "the k-mesh is shifted to leave out the zone's centre, so states at a band's very edge aren't sampled; a negative barrier means that the Fermi level lies in the band, and its size is rough", "VASP supplied the band edges' small steps from the k-mesh to the true extrema, and the spin–orbit shift"], "caution": "Some of these results are doubtful; see the notes after them.", "electron_barrier_eV": 1.87, "hole_barrier_eV": 0.54, "hse06_band_gap_eV": 2.41, "interface_energy_J_per_m2": 0.72, "interface_energy_with_no_reservoir_J_per_m2": 1.45, "values_are": "means over the cells", "cells_without_a_result": 0, "barrier_standard_error_eV": 0.17, "barrier_standard_error_is": "from these cells' scatter", "chemical_potentials_against_the_elements_eV": {"Be": -0.47, "Te": -0.47, "Zr": -0.99, "Si": -0.5}, "cells": [{"contact_face": "(110)", "contact_strains_percent": [4.5, 2.9], "area_angstrom2": 90.6, "formula": "Be47Si38Te53Zr24", "electron_barrier_eV": 1.69, "hole_barrier_eV": 0.71, "interface_energy_J_per_m2": 0.64, "k_mesh": [4, 2, 1], "largest_force_eV_per_angstrom": 0.073, "relaxation_settled": true, "thickest_mixed_layer_angstrom": 0.0, "contact_atoms": 62, "contact_atoms_over_3.6_angstrom_from_the_semiconductors": 44, "structure_from_the_learned_potential": {"lattice_angstrom": [[8.005, 0.0, 0.0], [0.0, 11.32, 0.0], [-0.443, 5.375, 38.444]], "species": ["Si", "Si", "Si", "Si", "Si", "Si", "Si", "Si", "Si", "Zr", "Zr", "Zr", "Zr", "Zr", "Zr", "Si", "Si", "Be", "Te", "Te", "Te", "Te", "Be", "Be", "Te", "Be", "Te", "Te", "Te", "Be", "Te", "Be", "Be", "Be", "Be", "Te", "Be", "Be", "Te", "Te", "Te", "Te", "Te", "Te", "Te", "Be", "Be", "Be", "Be", "Te", "Te", "Te", "Te", "Be", "Be", "Be", "Be", "Te", "Te", "Te", "Te", "Be", "Be", "Be", "Be", "Te", "Te", "Te", "Te", "Be", "Be", "Be", "Be", "Te", "Te", "Te", "Te", "Be", "Be", "Be", "Be", "Te", "Te", "Te", "Te", "Be", "Be", "Be", "Be", "Te", "Te", "Te", "Te", "Be", "Be", "Be", "Be", "Te", "Te", "Te", "Te", "Be", "Be", "Be", "Be", "Be", "Be", "Be", "Te", "Te", "Be", "Te", "Te", "Te", "Te", "Te", "Te", "Zr", "Zr", "Zr", "Zr", "Zr", "Zr", "Si", "Si", "Si", "Si", "Si", "Si", "Si", "Si", "Si", "Si", "Si", "Si", "Zr", "Zr", "Zr", "Zr", "Zr", "Zr", "Si", "Si", "Si", "Si", "Si", "Si", "Si", "Si", "Si", "Si", "Si", "Si", "Zr", "Zr", "Zr", "Zr", "Zr", "Zr", "Si", "Si", "Si"], "cartesian_positions_angstrom": [[7.663, 4.204, -16.431], [7.616, 0.437, -16.422], [7.65, 7.984, -16.422], [6.148, 2.333, -16.104], [6.16, 6.094, -16.066], [6.127, 9.848, -16.021], [3.069, 8.023, -15.572], [3.021, 0.511, -15.475], [3.09, 4.193, -15.373], [0.944, 9.894, -14.951], [0.939, 6.078, -14.872], [0.906, 2.32, -14.831], [5.592, 0.479, -14.24], [5.673, 4.194, -14.233], [5.615, 7.943, -14.166], [3.526, 2.217, -13.829], [3.607, 6.025, -13.781], [2.692, 8.04, -13.362], [0.237, 8.049, -12.818], [0.049, 0.269, -12.769], [0.146, 4.249, -12.605], [4.043, 9.941, -12.43], [5.121, 2.41, -12.171], [2.115, 2.779, -12.095], [3.924, 4.434, -11.679], [7.992, 0.223, -10.152], [6.04, 7.122, -10.053], [5.876, 1.433, -10.065], [2.058, 1.447, -10.026], [3.977, 11.179, -10.069], [2.082, 7.119, -9.958], [4.078, 5.824, -9.67], [0.051, 5.941, -9.623], [6.032, 8.493, -8.046], [1.978, 8.515, -8.005], [7.994, 9.986, -8.14], [5.969, 2.812, -7.991], [2.024, 2.82, -7.979], [4.004, 9.889, -8.024], [8.003, 4.184, -8.014], [4.011, 4.212, -7.915], [6.004, 7.075, -6.004], [6.004, 1.415, -6.004], [2.001, 7.075, -6.004], [2.001, 1.415, -6.004], [0.0, 0.0, -6.004], [0.0, 5.66, -6.004], [4.002, 0.0, -6.004], [4.002, 5.66, -6.004], [0.0, 9.905, -4.002], [0.0, 4.245, -4.002], [4.002, 9.905, -4.002], [4.002, 4.245, -4.002], [2.001, 2.83, -4.002], [2.001, 8.49, -4.002], [6.004, 2.83, -4.002], [6.004, 8.49, -4.002], [2.001, 1.415, -2.001], [2.001, 7.075, -2.001], [6.004, 1.415, -2.001], [6.004, 7.075, -2.001], [4.002, 5.66, -2.001], [4.002, 0.0, -2.001], [0.0, 5.66, -2.001], [0.0, 0.0, -2.001], [4.002, 4.245, 0.0], [4.002, 9.905, 0.0], [0.0, 4.245, 0.0], [0.0, 9.905, 0.0], [6.004, 8.49, 0.0], [6.004, 2.83, 0.0], [2.001, 8.49, 0.0], [2.001, 2.83, 0.0], [6.004, 7.075, 2.001], [6.004, 1.415, 2.001], [2.001, 7.075, 2.001], [2.001, 1.415, 2.001], [0.0, 0.0, 2.001], [0.0, 5.66, 2.001], [4.002, 0.0, 2.001], [4.002, 5.66, 2.001], [0.0, 9.905, 4.002], [0.0, 4.245, 4.002], [4.002, 9.905, 4.002], [4.002, 4.245, 4.002], [2.001, 2.83, 4.002], [2.001, 8.49, 4.002], [6.004, 2.83, 4.002], [6.004, 8.49, 4.002], [2.001, 1.415, 6.004], [2.001, 7.075, 6.004], [6.004, 1.415, 6.004], [6.004, 7.075, 6.004], [4.002, 5.66, 6.004], [4.002, 0.0, 6.004], [0.0, 5.66, 6.004], [0.0, 0.0, 6.004], [3.99, 4.143, 7.936], [4.012, 9.973, 7.949], [7.969, 9.934, 8.026], [0.031, 4.194, 8.04], [2.0, 8.563, 7.947], [5.966, 8.522, 7.993], [6.034, 2.827, 8.033], [1.994, 2.714, 8.117], [3.851, 5.702, 9.737], [0.031, 5.878, 9.774], [4.052, 11.427, 9.912], [5.904, 7.034, 9.949], [2.01, 7.215, 9.901], [0.015, 11.282, 10.069], [1.991, 1.342, 10.268], [6.084, 1.521, 10.302], [4.176, 9.711, 11.638], [3.518, 4.216, 11.731], [0.098, 9.704, 12.078], [7.999, 5.597, 12.288], [6.015, 7.782, 12.991], [5.948, 11.481, 13.131], [5.917, 3.817, 13.178], [2.535, 2.094, 13.756], [2.57, 5.823, 13.909], [2.563, 9.578, 13.938], [0.504, 0.21, 14.363], [0.53, 3.85, 14.43], [0.515, 7.714, 14.475], [5.422, 5.804, 14.913], [5.474, 9.6, 14.979], [5.367, 2.022, 14.982], [3.996, 7.711, 15.249], [3.893, 11.486, 15.26], [3.875, 3.914, 15.312], [0.874, 5.79, 16.044], [0.85, 9.632, 16.053], [0.922, 2.016, 16.077], [6.727, 3.92, 16.542], [6.72, 7.682, 16.56], [6.727, 11.482, 16.562], [3.495, 5.817, 17.281], [3.488, 9.592, 17.28], [3.502, 2.027, 17.3], [1.353, 3.909, 17.815], [1.353, 7.7, 17.824], [1.352, 11.476, 17.824], [6.286, 5.809, 18.505], [6.292, 9.583, 18.512], [6.307, 2.039, 18.508], [4.804, 3.924, 18.831], [4.786, 7.701, 18.842], [4.805, 11.467, 18.841], [1.755, 5.838, 19.527], [1.758, 9.578, 19.527], [1.761, 2.038, 19.549], [7.61, 3.932, 20.04], [7.602, 7.696, 20.044], [7.616, 11.467, 20.049], [4.37, 5.801, 20.79], [4.356, 9.59, 20.795], [4.398, 2.042, 20.78], [2.213, 3.914, 21.259], [2.192, 7.668, 21.292], [2.207, 11.487, 21.309]]}, "structure_relaxed_in_r2scan": {"lattice_angstrom": [[8.005, 0.0, 0.0], [0.0, 11.32, 0.0], [-0.398, 5.387, 38.516]], "species": ["Si", "Si", "Si", "Si", "Si", "Si", "Si", "Si", "Si", "Zr", "Zr", "Zr", "Zr", "Zr", "Zr", "Si", "Si", "Be", "Te", "Te", "Te", "Te", "Be", "Be", "Te", "Be", "Te", "Te", "Te", "Be", "Te", "Be", "Be", "Be", "Be", "Te", "Be", "Be", "Te", "Te", "Te", "Te", "Te", "Te", "Te", "Be", "Be", "Be", "Be", "Te", "Te", "Te", "Te", "Be", "Be", "Be", "Be", "Te", "Te", "Te", "Te", "Be", "Be", "Be", "Be", "Te", "Te", "Te", "Te", "Be", "Be", "Be", "Be", "Te", "Te", "Te", "Te", "Be", "Be", "Be", "Be", "Te", "Te", "Te", "Te", "Be", "Be", "Be", "Be", "Te", "Te", "Te", "Te", "Be", "Be", "Be", "Be", "Te", "Te", "Te", "Te", "Be", "Be", "Be", "Be", "Be", "Be", "Be", "Te", "Te", "Be", "Te", "Te", "Te", "Te", "Te", "Te", "Zr", "Zr", "Zr", "Zr", "Zr", "Zr", "Si", "Si", "Si", "Si", "Si", "Si", "Si", "Si", "Si", "Si", "Si", "Si", "Zr", "Zr", "Zr", "Zr", "Zr", "Zr", "Si", "Si", "Si", "Si", "Si", "Si", "Si", "Si", "Si", "Si", "Si", "Si", "Zr", "Zr", "Zr", "Zr", "Zr", "Zr", "Si", "Si", "Si"], "cartesian_positions_angstrom": [[7.634, 4.204, -16.47], [7.579, 0.451, -16.452], [7.591, 7.976, -16.458], [6.124, 2.345, -16.146], [6.142, 6.083, -16.111], [6.116, 9.866, -16.076], [3.027, 8.052, -15.577], [2.997, 0.491, -15.492], [3.053, 4.202, -15.376], [0.882, 9.877, -14.992], [0.89, 6.065, -14.901], [0.878, 2.32, -14.84], [5.578, 0.516, -14.265], [5.632, 4.194, -14.276], [5.615, 7.947, -14.232], [3.518, 2.205, -13.831], [3.574, 6.038, -13.773], [2.714, 8.089, -13.363], [0.209, 8.066, -12.831], [0.047, 0.264, -12.775], [0.107, 4.252, -12.585], [4.098, 9.962, -12.39], [5.37, 2.487, -12.18], [2.042, 2.716, -12.132], [3.89, 4.391, -11.702], [8.01, 0.217, -10.141], [6.019, 7.108, -10.02], [5.907, 1.445, -10.046], [2.073, 1.438, -10.029], [4.015, 11.184, -10.083], [2.074, 7.112, -9.942], [4.057, 5.803, -9.677], [0.039, 5.933, -9.618], [6.028, 8.49, -8.034], [1.988, 8.512, -8.0], [7.999, 9.972, -8.13], [5.98, 2.82, -7.988], [2.036, 2.814, -7.988], [4.008, 9.895, -8.022], [8.014, 4.184, -8.003], [4.014, 4.208, -7.909], [6.004, 7.075, -6.004], [6.004, 1.415, -6.004], [2.001, 7.075, -6.004], [2.001, 1.415, -6.004], [0.0, 0.0, -6.004], [0.0, 5.66, -6.004], [4.002, 0.0, -6.004], [4.002, 5.66, -6.004], [0.0, 9.905, -4.002], [0.0, 4.245, -4.002], [4.002, 9.905, -4.002], [4.002, 4.245, -4.002], [2.001, 2.83, -4.002], [2.001, 8.49, -4.002], [6.004, 2.83, -4.002], [6.004, 8.49, -4.002], [2.001, 1.415, -2.001], [2.001, 7.075, -2.001], [6.004, 1.415, -2.001], [6.004, 7.075, -2.001], [4.002, 5.66, -2.001], [4.002, 0.0, -2.001], [0.0, 5.66, -2.001], [0.0, 0.0, -2.001], [4.002, 4.245, 0.0], [4.002, 9.905, 0.0], [0.0, 4.245, 0.0], [0.0, 9.905, 0.0], [6.004, 8.49, 0.0], [6.004, 2.83, 0.0], [2.001, 8.49, 0.0], [2.001, 2.83, 0.0], [6.004, 7.075, 2.001], [6.004, 1.415, 2.001], [2.001, 7.075, 2.001], [2.001, 1.415, 2.001], [0.0, 0.0, 2.001], [0.0, 5.66, 2.001], [4.002, 0.0, 2.001], [4.002, 5.66, 2.001], [0.0, 9.905, 4.002], [0.0, 4.245, 4.002], [4.002, 9.905, 4.002], [4.002, 4.245, 4.002], [2.001, 2.83, 4.002], [2.001, 8.49, 4.002], [6.004, 2.83, 4.002], [6.004, 8.49, 4.002], [2.001, 1.415, 6.004], [2.001, 7.075, 6.004], [6.004, 1.415, 6.004], [6.004, 7.075, 6.004], [4.002, 5.66, 6.004], [4.002, 0.0, 6.004], [0.0, 5.66, 6.004], [0.0, 0.0, 6.004], [3.986, 4.159, 7.947], [4.01, 9.943, 7.925], [7.969, 9.922, 8.009], [0.021, 4.193, 8.04], [1.993, 8.552, 7.94], [5.973, 8.516, 7.984], [6.02, 2.824, 8.036], [1.995, 2.718, 8.106], [3.86, 5.714, 9.755], [0.018, 5.868, 9.772], [4.032, 11.378, 9.873], [5.902, 7.041, 9.951], [1.997, 7.206, 9.9], [0.01, 11.276, 10.048], [1.998, 1.322, 10.203], [6.058, 1.477, 10.269], [4.179, 9.719, 11.646], [3.48, 4.213, 11.736], [0.12, 9.73, 12.072], [8.008, 5.621, 12.306], [6.064, 7.784, 13.029], [5.955, 11.458, 13.15], [5.865, 3.907, 13.219], [2.535, 2.121, 13.852], [2.585, 5.807, 13.958], [2.581, 9.608, 13.966], [0.503, 0.254, 14.387], [0.516, 3.848, 14.45], [0.514, 7.748, 14.486], [5.442, 5.848, 14.974], [5.466, 9.61, 15.035], [5.396, 2.033, 14.969], [4.009, 7.73, 15.264], [3.933, 11.5, 15.294], [3.948, 3.932, 15.359], [0.858, 5.812, 16.06], [0.845, 9.65, 16.063], [0.903, 2.041, 16.113], [6.723, 3.945, 16.578], [6.73, 7.709, 16.598], [6.737, 11.498, 16.586], [3.491, 5.836, 17.302], [3.478, 9.611, 17.301], [3.499, 2.047, 17.327], [1.351, 3.936, 17.852], [1.353, 7.712, 17.857], [1.36, 11.481, 17.868], [6.278, 5.829, 18.547], [6.294, 9.603, 18.551], [6.279, 2.06, 18.548], [4.812, 3.943, 18.871], [4.821, 7.719, 18.861], [4.824, 11.485, 18.862], [1.77, 5.86, 19.558], [1.78, 9.601, 19.582], [1.778, 2.052, 19.587], [7.63, 3.946, 20.097], [7.638, 7.714, 20.091], [7.636, 11.484, 20.092], [4.378, 5.821, 20.837], [4.383, 9.613, 20.838], [4.395, 2.052, 20.843], [2.228, 3.931, 21.323], [2.218, 7.679, 21.36], [2.222, 11.492, 21.387]]}}, {"contact_face": "(021)", "contact_strains_percent": [2.3, -3.4], "area_angstrom2": 90.6, "formula": "Be51Si49Te58Zr30", "electron_barrier_eV": 2.04, "hole_barrier_eV": 0.37, "interface_energy_J_per_m2": 0.8, "rough_electron_barriers_at_the_semiconductors_upper_and_lower_faces_from_the_field_in_its_middle_eV": [2.15, 1.93], "k_mesh": [4, 4, 1], "largest_force_eV_per_angstrom": 0.066, "relaxation_settled": true, "thickest_mixed_layer_angstrom": 0.0, "contact_atoms": 79, "contact_atoms_over_3.6_angstrom_from_the_semiconductors": 59, "structure_from_the_learned_potential": {"lattice_angstrom": [[8.005, 5.66, 0.0], [-8.005, 5.66, 0.0], [3.471, -3.234, 44.489]], "species": ["Zr", "Zr", "Zr", "Si", "Si", "Si", "Si", "Si", "Si", "Si", "Si", "Si", "Si", "Si", "Si", "Zr", "Zr", "Zr", "Zr", "Zr", "Zr", "Te", "Te", "Te", "Te", "Be", "Te", "Te", "Te", "Te", "Be", "Te", "Be", "Be", "Be", "Be", "Be", "Be", "Be", "Te", "Te", "Te", "Te", "Te", "Te", "Te", "Te", "Be", "Be", "Be", "Be", "Te", "Te", "Te", "Te", "Be", "Be", "Be", "Be", "Te", "Te", "Te", "Te", "Be", "Be", "Be", "Be", "Te", "Te", "Te", "Te", "Be", "Be", "Be", "Be", "Te", "Te", "Te", "Te", "Be", "Be", "Be", "Be", "Te", "Te", "Te", "Te", "Be", "Be", "Be", "Be", "Te", "Te", "Te", "Te", "Be", "Be", "Be", "Be", "Te", "Te", "Te", "Te", "Be", "Be", "Be", "Be", "Be", "Be", "Te", "Te", "Be", "Be", "Te", "Te", "Be", "Be", "Te", "Be", "Te", "Be", "Te", "Te", "Te", "Te", "Te", "Te", "Te", "Be", "Be", "Si", "Zr", "Zr", "Zr", "Zr", "Zr", "Zr", "Si", "Si", "Si", "Si", "Si", "Si", "Si", "Si", "Si", "Si", "Si", "Si", "Zr", "Zr", "Zr", "Zr", "Zr", "Zr", "Si", "Si", "Si", "Si", "Si", "Si", "Si", "Si", "Si", "Si", "Si", "Si", "Zr", "Zr", "Zr", "Zr", "Zr", "Zr", "Si", "Si", "Si", "Si", "Si", "Si", "Si", "Si", "Si", "Si", "Si", "Si", "Zr", "Zr", "Zr"], "cartesian_positions_angstrom": [[-1.277, 4.063, -17.687], [6.72, 5.895, -17.652], [-1.31, 7.815, -17.638], [1.377, 3.948, -17.085], [1.33, 7.886, -17.006], [-6.607, 5.914, -16.985], [4.828, 7.791, -16.62], [-3.228, 5.911, -16.618], [4.622, 4.033, -16.566], [-0.913, 2.257, -15.661], [-1.255, 9.694, -15.542], [2.084, 2.169, -15.483], [-1.15, 5.881, -15.47], [2.168, 9.646, -15.422], [2.756, 7.221, -15.084], [-3.096, 3.985, -14.729], [4.989, 5.901, -14.682], [-3.231, 7.8, -14.673], [1.905, 4.742, -14.536], [-7.616, 5.853, -14.417], [0.221, 7.879, -14.301], [-4.766, 5.765, -13.199], [-1.506, 2.083, -13.038], [3.955, 4.166, -12.519], [-0.06, 5.403, -12.557], [-1.984, 8.561, -12.103], [0.022, 9.83, -12.008], [2.094, 7.202, -10.105], [-6.077, 7.182, -10.09], [-2.046, 7.165, -10.044], [0.089, 5.858, -10.07], [6.04, 7.008, -9.957], [0.06, 11.3, -9.905], [3.977, 5.88, -9.654], [-4.108, 6.025, -9.596], [1.937, 2.812, -8.031], [2.017, 8.446, -8.031], [-1.956, 2.848, -8.03], [-1.996, 8.516, -7.985], [-0.002, 4.313, -8.102], [-3.994, 4.242, -8.019], [0.027, 9.868, -7.969], [3.975, 4.201, -7.975], [2.001, 7.075, -6.004], [-2.001, 7.075, -6.004], [-2.001, 1.415, -6.004], [2.001, 1.415, -6.004], [-4.002, 5.66, -6.004], [-8.005, 5.66, -6.004], [0.0, 5.66, -6.004], [4.002, 5.66, -6.004], [-4.002, 4.245, -4.002], [0.0, 9.905, -4.002], [0.0, 4.245, -4.002], [4.002, 4.245, -4.002], [-2.001, 8.49, -4.002], [2.001, 2.83, -4.002], [2.001, 8.49, -4.002], [-2.001, 2.83, -4.002], [-2.001, 7.075, -2.001], [2.001, 1.415, -2.001], [2.001, 7.075, -2.001], [-2.001, 1.415, -2.001], [0.0, 0.0, -2.001], [4.002, 5.66, -2.001], [-4.002, 5.66, -2.001], [0.0, 5.66, -2.001], [0.0, 9.905, 0.0], [4.002, 4.245, 0.0], [-4.002, 4.245, 0.0], [0.0, 4.245, 0.0], [2.001, 2.83, 0.0], [-2.001, 2.83, 0.0], [-2.001, 8.49, 0.0], [2.001, 8.49, 0.0], [2.001, 1.415, 2.001], [-2.001, 1.415, 2.001], [-2.001, 7.075, 2.001], [2.001, 7.075, 2.001], [4.002, 5.66, 2.001], [0.0, 5.66, 2.001], [-8.005, 5.66, 2.001], [-4.002, 5.66, 2.001], [4.002, 4.245, 4.002], [0.0, 4.245, 4.002], [0.0, 9.905, 4.002], [-4.002, 4.245, 4.002], [-2.001, 2.83, 4.002], [2.001, 8.49, 4.002], [2.001, 2.83, 4.002], [-2.001, 8.49, 4.002], [-2.001, 1.415, 6.004], [2.001, 7.075, 6.004], [2.001, 1.415, 6.004], [-2.001, 7.075, 6.004], [0.0, 5.66, 6.004], [-4.002, 5.66, 6.004], [4.002, 5.66, 6.004], [0.0, 0.0, 6.004], [-4.006, 4.236, 7.982], [-0.01, 9.908, 7.995], [0.009, 4.251, 8.006], [4.0, 4.267, 8.018], [1.998, 2.836, 7.992], [-2.002, 8.497, 7.989], [-2.002, 2.834, 8.026], [1.994, 8.485, 8.038], [-3.999, 5.621, 10.0], [-0.058, 11.31, 10.018], [-6.021, 7.023, 9.952], [-1.985, 7.023, 9.953], [3.98, 5.727, 10.034], [0.055, 5.644, 10.048], [5.995, 7.119, 10.074], [1.992, 7.137, 10.103], [-1.982, 8.777, 11.527], [1.95, 3.05, 11.611], [3.984, 4.227, 11.992], [-1.983, 3.105, 11.899], [-3.983, 4.397, 12.053], [1.982, 8.734, 12.027], [-0.091, 10.033, 12.071], [0.061, 4.36, 12.116], [-6.072, 6.71, 14.275], [1.89, 8.14, 14.466], [-1.793, 2.459, 14.753], [-1.943, 6.618, 14.818], [3.688, 4.601, 15.269], [-0.105, 0.862, 15.526], [-4.165, 6.455, 15.63], [-0.74, 10.127, 16.157], [-6.058, 4.547, 16.578], [1.864, 2.706, 16.738], [1.871, 6.478, 16.754], [-2.51, 4.542, 16.861], [5.394, 6.409, 16.966], [-2.629, 8.409, 16.998], [0.075, 8.419, 17.714], [0.085, 4.587, 17.773], [0.085, 0.754, 17.769], [3.506, 8.342, 17.788], [-4.541, 6.45, 17.813], [3.367, 4.575, 18.004], [-2.411, 6.444, 18.869], [-2.426, 2.682, 18.877], [5.562, 4.582, 18.944], [0.863, 10.216, 19.234], [0.834, 2.718, 19.281], [0.827, 6.432, 19.296], [-4.473, 4.556, 19.934], [3.516, 6.498, 19.972], [3.513, 2.653, 19.976], [-1.029, 4.57, 20.293], [6.992, 6.456, 20.276], [-1.022, 8.349, 20.278], [1.67, 4.58, 20.953], [-6.329, 6.44, 20.956], [1.668, 8.353, 20.965], [4.932, 4.572, 21.287], [-3.04, 6.448, 21.257], [-3.026, 2.689, 21.265], [-0.882, 10.229, 22.243], [-0.881, 6.467, 22.257], [-0.851, 2.682, 22.231], [-5.562, 4.57, 22.552], [2.435, 6.471, 22.569], [2.436, 2.684, 22.563], [-2.887, 4.569, 23.259], [5.116, 6.45, 23.255], [-2.897, 8.351, 23.263], [0.58, 4.582, 23.54], [0.584, 0.787, 23.531], [0.573, 8.348, 23.558], [3.252, 4.574, 24.244], [-4.748, 6.455, 24.214], [3.254, 8.333, 24.215], [-1.454, 10.224, 24.598], [-1.486, 6.474, 24.606], [-1.448, 2.669, 24.551], [0.747, 10.23, 25.52], [0.693, 6.467, 25.552], [0.727, 2.69, 25.508], [-3.971, 4.567, 25.836], [4.035, 6.464, 25.836], [-3.98, 8.368, 25.85], [-1.276, 4.527, 26.505], [6.742, 6.469, 26.53], [-1.324, 8.373, 26.63]]}, "structure_relaxed_in_r2scan": {"lattice_angstrom": [[8.005, 5.66, 0.0], [-8.005, 5.66, 0.0], [3.513, -3.244, 44.518]], "species": ["Zr", "Zr", "Zr", "Si", "Si", "Si", "Si", "Si", "Si", "Si", "Si", "Si", "Si", "Si", "Si", "Zr", "Zr", "Zr", "Zr", "Zr", "Zr", "Te", "Te", "Te", "Te", "Be", "Te", "Te", "Te", "Te", "Be", "Te", "Be", "Be", "Be", "Be", "Be", "Be", "Be", "Te", "Te", "Te", "Te", "Te", "Te", "Te", "Te", "Be", "Be", "Be", "Be", "Te", "Te", "Te", "Te", "Be", "Be", "Be", "Be", "Te", "Te", "Te", "Te", "Be", "Be", "Be", "Be", "Te", "Te", "Te", "Te", "Be", "Be", "Be", "Be", "Te", "Te", "Te", "Te", "Be", "Be", "Be", "Be", "Te", "Te", "Te", "Te", "Be", "Be", "Be", "Be", "Te", "Te", "Te", "Te", "Be", "Be", "Be", "Be", "Te", "Te", "Te", "Te", "Be", "Be", "Be", "Be", "Be", "Be", "Te", "Te", "Be", "Be", "Te", "Te", "Be", "Be", "Te", "Be", "Te", "Be", "Te", "Te", "Te", "Te", "Te", "Te", "Te", "Be", "Be", "Si", "Zr", "Zr", "Zr", "Zr", "Zr", "Zr", "Si", "Si", "Si", "Si", "Si", "Si", "Si", "Si", "Si", "Si", "Si", "Si", "Zr", "Zr", "Zr", "Zr", "Zr", "Zr", "Si", "Si", "Si", "Si", "Si", "Si", "Si", "Si", "Si", "Si", "Si", "Si", "Zr", "Zr", "Zr", "Zr", "Zr", "Zr", "Si", "Si", "Si", "Si", "Si", "Si", "Si", "Si", "Si", "Si", "Si", "Si", "Zr", "Zr", "Zr"], "cartesian_positions_angstrom": [[-1.315, 4.07, -17.676], [6.694, 5.905, -17.658], [-1.345, 7.813, -17.66], [1.34, 3.977, -17.088], [1.286, 7.877, -17.046], [-6.614, 5.903, -16.993], [4.764, 7.772, -16.634], [-3.257, 5.935, -16.668], [4.626, 4.035, -16.609], [-0.96, 2.24, -15.682], [-1.28, 9.697, -15.558], [2.044, 2.117, -15.48], [-1.221, 5.888, -15.47], [2.144, 9.621, -15.436], [2.678, 7.121, -15.16], [-3.149, 4.013, -14.785], [4.928, 5.895, -14.705], [-3.231, 7.796, -14.702], [1.923, 4.65, -14.504], [-7.654, 5.863, -14.453], [0.202, 7.872, -14.298], [-4.794, 5.79, -13.255], [-1.604, 2.076, -13.076], [3.994, 4.174, -12.516], [0.047, 5.408, -12.542], [-1.951, 8.514, -12.148], [0.062, 9.808, -12.041], [2.126, 7.208, -10.066], [-6.064, 7.16, -10.085], [-2.026, 7.164, -10.053], [0.119, 5.877, -10.034], [6.051, 7.008, -9.951], [0.057, 11.302, -9.891], [3.999, 5.877, -9.625], [-4.077, 6.019, -9.578], [1.949, 2.806, -8.026], [2.029, 8.457, -8.007], [-1.946, 2.85, -8.018], [-1.986, 8.51, -7.985], [0.012, 4.304, -8.094], [-3.981, 4.237, -8.004], [0.031, 9.863, -7.969], [3.986, 4.19, -7.969], [2.001, 7.075, -6.004], [-2.001, 7.075, -6.004], [-2.001, 1.415, -6.004], [2.001, 1.415, -6.004], [-4.002, 5.66, -6.004], [-8.005, 5.66, -6.004], [0.0, 5.66, -6.004], [4.002, 5.66, -6.004], [-4.002, 4.245, -4.002], [0.0, 9.905, -4.002], [0.0, 4.245, -4.002], [4.002, 4.245, -4.002], [-2.001, 8.49, -4.002], [2.001, 2.83, -4.002], [2.001, 8.49, -4.002], [-2.001, 2.83, -4.002], [-2.001, 7.075, -2.001], [2.001, 1.415, -2.001], [2.001, 7.075, -2.001], [-2.001, 1.415, -2.001], [0.0, 0.0, -2.001], [4.002, 5.66, -2.001], [-4.002, 5.66, -2.001], [0.0, 5.66, -2.001], [0.0, 9.905, 0.0], [4.002, 4.245, 0.0], [-4.002, 4.245, 0.0], [0.0, 4.245, 0.0], [2.001, 2.83, 0.0], [-2.001, 2.83, 0.0], [-2.001, 8.49, 0.0], [2.001, 8.49, 0.0], [2.001, 1.415, 2.001], [-2.001, 1.415, 2.001], [-2.001, 7.075, 2.001], [2.001, 7.075, 2.001], [4.002, 5.66, 2.001], [0.0, 5.66, 2.001], [-8.005, 5.66, 2.001], [-4.002, 5.66, 2.001], [4.002, 4.245, 4.002], [0.0, 4.245, 4.002], [0.0, 9.905, 4.002], [-4.002, 4.245, 4.002], [-2.001, 2.83, 4.002], [2.001, 8.49, 4.002], [2.001, 2.83, 4.002], [-2.001, 8.49, 4.002], [-2.001, 1.415, 6.004], [2.001, 7.075, 6.004], [2.001, 1.415, 6.004], [-2.001, 7.075, 6.004], [0.0, 5.66, 6.004], [-4.002, 5.66, 6.004], [4.002, 5.66, 6.004], [0.0, 0.0, 6.004], [-4.013, 4.244, 7.982], [-0.011, 9.907, 7.988], [0.0, 4.258, 8.004], [3.993, 4.265, 8.02], [1.992, 2.844, 7.976], [-2.006, 8.502, 7.98], [-2.01, 2.846, 7.997], [1.993, 8.489, 8.027], [-4.008, 5.635, 9.99], [-0.054, 11.316, 9.99], [-6.028, 7.03, 9.938], [-1.999, 7.034, 9.948], [3.968, 5.73, 10.019], [0.039, 5.659, 10.031], [5.986, 7.102, 10.017], [1.983, 7.13, 10.087], [-1.994, 8.777, 11.53], [1.939, 3.104, 11.533], [3.971, 4.242, 12.013], [-1.993, 3.138, 11.734], [-3.996, 4.382, 12.031], [1.97, 8.728, 11.992], [-0.094, 10.042, 12.04], [0.034, 4.361, 12.1], [-6.078, 6.643, 14.331], [1.785, 8.108, 14.484], [-1.864, 2.425, 14.765], [-2.015, 6.588, 14.8], [3.672, 4.592, 15.303], [-0.126, 0.854, 15.588], [-4.174, 6.491, 15.702], [-0.739, 10.062, 16.151], [-6.088, 4.533, 16.604], [1.896, 2.68, 16.777], [1.919, 6.469, 16.797], [-2.507, 4.519, 16.876], [5.428, 6.397, 16.983], [-2.643, 8.387, 17.033], [0.081, 8.361, 17.723], [0.1, 4.604, 17.769], [0.1, 0.774, 17.818], [3.532, 8.335, 17.817], [-4.538, 6.427, 17.872], [3.37, 4.571, 18.037], [-2.392, 6.432, 18.891], [-2.408, 2.674, 18.904], [5.602, 4.566, 18.953], [0.86, 10.193, 19.234], [0.827, 2.694, 19.283], [0.828, 6.434, 19.3], [-4.455, 4.549, 19.954], [3.534, 6.49, 19.984], [3.529, 2.658, 19.984], [-1.018, 4.563, 20.31], [6.988, 6.447, 20.302], [-1.011, 8.342, 20.301], [1.688, 4.579, 20.972], [-6.318, 6.442, 20.975], [1.69, 8.356, 20.98], [4.953, 4.563, 21.305], [-3.031, 6.445, 21.273], [-3.008, 2.684, 21.284], [-0.862, 10.217, 22.257], [-0.864, 6.459, 22.258], [-0.847, 2.676, 22.249], [-5.559, 4.558, 22.551], [2.446, 6.46, 22.575], [2.444, 2.673, 22.573], [-2.878, 4.57, 23.27], [5.131, 6.446, 23.272], [-2.88, 8.344, 23.273], [0.586, 4.575, 23.549], [0.585, 0.784, 23.558], [0.588, 8.342, 23.574], [3.27, 4.569, 24.259], [-4.734, 6.456, 24.247], [3.279, 8.334, 24.24], [-1.438, 10.211, 24.604], [-1.458, 6.47, 24.606], [-1.437, 2.676, 24.579], [0.766, 10.221, 25.532], [0.728, 6.462, 25.542], [0.742, 2.687, 25.509], [-3.952, 4.558, 25.876], [4.054, 6.465, 25.854], [-3.974, 8.338, 25.891], [-1.258, 4.548, 26.512], [6.764, 6.454, 26.544], [-1.299, 8.347, 26.612]]}}], "notes_on_the_results": {"notes": ["in cells 1 and 2 the two interfaces together are rich in the semiconductor's anions, as the search could choose among a face's endings and add atoms; a real contact with fewer to draw on could have another barrier", "the search could add or remove atoms at the chemical potentials given, as if from a reservoir, and the interface energy includes what that gained; had the two crystals been their only source, with pure elements left over, the same cells would give 1.45 J/m², or less if those elements reacted in turn"]}, "run_times": ["structure search with the learned potential PET-MAD, 2 runs (162 to 188 atoms): 569 to 637 s each on 16 vCPUs (AMD EPYC).", "r²SCAN relaxation in our DFT code, 2 runs (162 to 188 atoms): 216 to 285 s each on 16 vCPUs (AMD EPYC, Intel Xeon).", "r²SCAN single point in our DFT code (162 atoms): 474 s on 16 vCPUs (AMD EPYC).", "r²SCAN single point in our DFT code (188 atoms): 315 s on 60 vCPUs (Intel Xeon)."]}